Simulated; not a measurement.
{"formula": "Ti5VPd4", "space_group": "P4/mmm", "property": "relaxed structure and formation energy", "method": {"name": "r²SCAN", "program": "dft", "known_error": "On alloys and other crystals with few anions or none in our tests, it missed measured formation enthalpies by 0.05 eV per atom and volumes by 1.5% on average. Its competing phases and elements may have used any of our builds. Put on one zero, their energies agreed within 0.13 meV per atom in nine of ten, but about one magnetic run in fifty ended in another state."}, "notes": ["A learned potential took the relaxation's first steps, and DFT finished it. No distortion of lower symmetry was looked for, except any that an order of spins or orbitals brings, so the crystal may be unstable against one.", "The hull is built from a list of measured and predicted phases of these elements, in the same method. Most of those were relaxed by a learned potential and then loosely by DFT, which in a few left the potential's cell as it was.", "In our tests the cohesive energies of 22 transition metals missed by 0.4 eV per atom on average, and a compound carries its elements' errors in proportion.", "The states at the Fermi level are averaged over about 0.1 eV.", "A label such as Ti1 counts that element's sites, in the structure's order.", "The formation energy is relative to ω-Ti (lower in r²SCAN than its usual form), bcc V and fcc Pd (ferromagnetic in r²SCAN, unlike the real metal; the moments lower that metal by about 10 meV per Pd atom).", "Our list of phases has no other structure of this formula, so none was compared.", "r²SCAN can give a metal moments that are too large, or that the real one lacks, and can choose the wrong order."], "caution": "Some of these results are doubtful; see the notes after them.", "values": {"formation_energy_eV_per_atom": -0.435, "energy_above_hull_meV_per_atom": 39, "cohesive_energy_eV_per_atom": 4.88, "band_gap_eV": 0.0, "states_at_fermi_level_per_eV_per_atom": 0.87, "unenhanced_sommerfeld_coefficient_mJ_per_K2_per_mol_of_atoms": 2.04, "density_g_per_cm3": 7.71, "volume_Å3_per_atom": 15.43, "magnetic_order": "ferrimagnetic", "kind_of_order_is_decided_in_this_method": false, "net_moment_μB_per_formula_unit": 1.06, "dimensions_of_bonding": 3, "is_polar": false, "nearest_neighbours_Å": {"Ti–V": 2.66, "Ti–Pd": 2.74}, "neighbours": {"Ti1": "8 Pd at 2.77 Å and 4 Ti at 2.90 Å [cuboctahedron]", "Ti2": "8 Pd (4 at 2.79 and 4 at 2.80 Å) and 4 Ti at 2.90 Å [cuboctahedron]", "Ti3": "4 V at 2.66 Å, 4 Pd at 2.74 Å and 5 Ti (4 at 2.90 and 1 at 3.39 Å)", "V": "8 Ti at 2.66 Å and 4 V at 2.90 Å [cuboctahedron]", "Pd1": "8 Ti (4 at 2.77 and 4 at 2.79 Å) and 4 Pd at 2.90 Å [cuboctahedron]", "Pd2": "8 Ti (4 at 2.74 and 4 at 2.80 Å) and 4 Pd at 2.90 Å [cuboctahedron]"}, "shortest_distances_of_other_pairs_Å": {"V–Pd": 3.5}, "lowest_mixture_of_other_formulas": [{"formula": "Ti2VPd", "space_group": "P4/mmm", "share_of_atoms": 0.4, "formation_energy_eV_per_atom": -0.352, "structure_is_from": "OQMD"}, {"formula": "Ti2Pd3", "space_group": "Cmcm", "share_of_atoms": 0.375, "formation_energy_eV_per_atom": -0.616, "structure_is_from": "the Materials Project"}, {"formula": "Ti2Pd", "space_group": "I4/mmm", "share_of_atoms": 0.225, "formation_energy_eV_per_atom": -0.453, "structure_is_from": "the Materials Project"}], "energy_above_that_mixture_meV_per_atom": 39}, "structure": {"cell": {"a": 2.903, "c": 18.301}, "sites": [["Ti", "1a", 0, 0, 0], ["Ti", "2g", 0, 0, 0.2048], ["Ti", "2g", 0, 0, 0.4074], ["V", "1d", 0.5, 0.5, 0.5], ["Pd", "2h", 0.5, 0.5, 0.1013], ["Pd", "2h", 0.5, 0.5, 0.3086]], "relaxed_in": "r²SCAN", "before_relaxation": {"source": "a calculated one from the Alexandria database", "space_group": "P4/mmm", "cell": {"a": 2.916, "c": 18.339}, "sites": [["Ti", "1a", 0, 0, 0], ["Ti", "2g", 0, 0, 0.205], ["Ti", "2g", 0, 0, 0.4083], ["V", "1d", 0.5, 0.5, 0.5], ["Pd", "2h", 0.5, 0.5, 0.1016], ["Pd", "2h", 0.5, 0.5, 0.3084]]}}, "notes_on_the_results": {"notes": ["The magnetic order is undecided, since the lowest states are too close to rank with confidence."]}, "run_times": {"relaxation_and_ground_state": ["The learned potential PET-OMat, first guess at the structure, which DFT may not use (10 atoms): 7 s on 4 vCPUs (AMD EPYC).", "r²SCAN single point, 9 runs (10 atoms): from 13 s (64 k-points, spin-polarised) to 46 s (576 k-points, spin-polarised) on 4 vCPUs (AMD EPYC), summing to 4.3 min.", "r²SCAN single point, 8 runs (spin-polarised): from 12 s (20 atoms, 196 k-points, light settings) to 88 s (40 atoms, 128 k-points, light settings) on 16 vCPUs (AMD EPYC), summing to 4.2 min.", "r²SCAN relaxation (10 atoms, 242 k-points, spin-polarised, 4 steps): 17 s on 16 vCPUs (AMD EPYC).", "r²SCAN single point, 4 runs (20 atoms, spin-polarised, light settings): from 32 s (200 k-points) to 40 s (196 k-points) on 16 vCPUs (AMD EPYC), summing to 2.4 min.", "r²SCAN single point with band energies (10 atoms, 576 k-points, bands at 171 k-points, spin-polarised): 23 s on 16 vCPUs (AMD EPYC).", "Together these used 2.2 vCPU-hours."]}}